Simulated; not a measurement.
{"formula": "LaPdAsO", "space_group": "P4/nmm", "property": "surface energy and work function", "of": {"face": "(0 0 1)", "terminations": ["La, with 2 O at 1.15 Å beneath it as cut", "As, with 2 Pd at 1.30 Å beneath it as cut"]}, "method": {"name": "r²SCAN on a slab", "program": "dft", "known_error": "In our r²SCAN tests, work functions were 0.2 eV too low on average and up to 0.7 (37 faces of 16 crystals), and five elements' mean surface energies within 21% of measurement; compounds' are untested."}, "notes": ["The surface stress is rough: in our test on one face of a metal, it went from 0.8 to 1.9 N/m with the mesh and the thickness.", "The cut breaks 22.3 La–As (3.46 Å) bonds per nm², for the two new faces together.", "The slab's two sides differ, so its energy and stress are their means, and any pair of numbers is in the order of the terminations.", "The slab is bare and stoichiometric. A learned potential (PET-OMat) chose its cut and starting positions, from which r²SCAN relaxed it, with its middle held. A reconstruction may have been missed, and no other thickness was tried."], "values": {"mean_surface_energy_J_per_m2": 0.98, "work_function_eV": [3.14, 4.49], "mean_tensile_surface_stress_averaged_over_directions_N_per_m": -1.2, "outer_atoms_move_out_from_slab_middle_A": [{"La": -0.27}, {"As": -0.18}]}, "structure": {"origin_choice": 2, "cell": {"a": 4.237, "c": 8.345}, "sites": [["La", "2c", 0.25, 0.25, 0.3627], ["Pd", "2a", 0.75, 0.25, 0], ["As", "2c", 0.25, 0.25, 0.8441], ["O", "2b", 0.75, 0.25, 0.5]], "relaxed_in": "r²SCAN", "starting_structure": "a calculated one from the Alexandria database", "slab": {"atoms": 32, "thickness_A": 16.7, "surface_cell": {"a": 4.24, "b": 8.47, "gamma": 90.0}}}, "ground_state": {"method": "r²SCAN", "program": "dft", "energy_above_hull_meV_per_atom": 0, "magnetic_order": "none"}, "notes_on_the_results": {"notes": ["Relaxing doubles the face's cell."]}, "run_times": {"this_property": ["The learned potential PET-OMat, first guess at the structure, which DFT may not use (8 atoms): 7 s on 4 vCPUs (Intel Xeon).", "The learned potential PET-OMat, screening and relaxations of candidate slabs, 3 runs (at most 112 atoms): from 30 s (1 face) to 4.6 min (13 faces) on 16 vCPUs, summing to 6.0 min.", "r²SCAN relaxation in a fixed cell, 3 runs (cell with vacuum): from 19 s (24 atoms, 45 k-points, 5 steps) to 57 s (32 atoms, 45 k-points, 5 steps) on 16 vCPUs (AMD EPYC), summing to 2.0 min.", "r²SCAN single point, 4 runs: from 17 s (16 atoms, 728 k-points) to 51 s (32 atoms, 91 k-points, cell with vacuum) on 16 vCPUs (AMD EPYC), summing to 1.9 min.", "r²SCAN single point, 2 runs (8 atoms): 43 s (1,456 k-points) and 61 s (1,430 k-points) on 4 vCPUs (Intel Xeon).", "Together these used 2.8 vCPU-hours.", "These runs were for 3 cuts of its faces together."]}}